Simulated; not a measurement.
{"formula": "LaAlO3", "space_group": "R-3c", "property": "electric field gradients and quadrupole couplings", "method": {"name": "r²SCAN", "program": "dft", "known_error": "In our tests on 74 crystals, 83 quadrupole couplings of various elements lay typically 10% from the measured ones, and within 25% four times in five, though small ones can be far off."}, "notes": ["The gradients are for atoms at rest. Vzz is the tensor's principal value of largest size. A coupling is the size of eQVzz/h, for the isotope's tabulated quadrupole moment Q (Stone, IAEA, INDC(NDS)-0833, 2021).", "The remaining notes are on the crystal's structure and ground state.", "The gap in r²SCAN is typically 20 to 30% too narrow, by our tests."], "structure": {"cell": {"a": 5.368, "c": 13.11}, "sites": [["La", "6a", 0, 0, 0.25], ["Al", "6b", 0, 0, 0], ["O", "18e", 0.4704, 0, 0.25]], "relaxed_in": "r²SCAN", "starting_structure": "a measured one from the Crystallography Open Database"}, "values": {"sites": {"La": {"Vzz_1e21_V_per_m2": 2.19, "asymmetry": 0.0, "isotope": "139La", "quadrupole_coupling_size_MHz": 10.9, "highest_NQR_line_MHz": 2.34}, "Al": {"Vzz_1e21_V_per_m2": 0.053, "asymmetry": 0.0, "Vzz_axis": "along c", "isotope": "27Al", "quadrupole_coupling_size_MHz": 0.187, "highest_NQR_line_MHz": 0.056}, "O": {"Vzz_1e21_V_per_m2": 2.19, "asymmetry": 0.2, "isotope": "17O", "quadrupole_coupling_size_MHz": 1.36, "highest_NQR_line_MHz": 0.404}}}, "measured": ["The measured quadrupole coupling of its La atoms is 7.1 ± 0.4 MHz, for ¹³⁹La, by nuclear magnetic resonance, on a powder (Spencer Noakes, thesis, 2013)."], "ground_state": {"method": "r²SCAN", "program": "dft", "energy_above_hull_meV_per_atom": 0, "magnetic_order": "none"}, "notes_on_the_results": {"notes": ["By Löwdin's projections, Al's p orbital along the axis of Vzz holds 0.46 electrons, and the two across it 0.46 each on average. These counts move charge from anions to cations, so they compare only between sites with like neighbours, and to about 0.03 electron. So small an imbalance says little about the gradient."]}, "run_times": {"this_property": ["r²SCAN single point with electric field gradients (10 atoms, 7×7×7 k-mesh): 11 s on 4 vCPUs (AMD EPYC).", "r²SCAN single point (10 atoms, 7×7×7 k-mesh): 9 s on 4 vCPUs (Intel Xeon).", "Together these used 80 vCPU-seconds."]}}